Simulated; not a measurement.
{"formula": "VIr", "space_group": "Cmmm", "property": "Bader charges", "method": {"name": "r²SCAN, with Bader's analysis of the density", "program": "our DFT code", "known_error": "In our tests on over 100 crystals, our DFT code's and VASP's mean charges of an element differed by 0.01 e in the median, and by about 0.3 e at most, in perchlorates, where our DFT code's match a calculation with all the electrons."}, "notes": ["A Bader charge is not an oxidation state: in a salt it's usually smaller, and in an alloy it also counts how the atoms share the space.", "Our own script averages the atoms' charges, and gives any maximum of the density on a bond between two like atoms of a non-metal or metalloid to those atoms.", "Electrons between the atoms, as in an electride, count as an atom's unless the density has a maximum there.", "The values leave out spin–orbit coupling."], "caution": "The crystal's structure or ground state is in some doubt; see the notes after the results.", "values": {"mean_charges_e": {"V": 1.19, "Ir": -1.19}, "mean_basin_volumes_Å3": {"V": 8.8, "Ir": 18.4}}, "structure": {"cell": {"a": 5.745, "b": 6.731, "c": 2.811}, "sites": [["V", "4g", 0.2034, 0, 0], ["Ir", "4j", 0, 0.2832, 0.5]], "relaxed_in": "r²SCAN", "starting_structure": "a measured one from the Crystallography Open Database"}, "ground_state": {"method": "r²SCAN", "program": "our DFT code", "energy_above_hull_meV_per_atom": 0, "magnetic_order": "antiferromagnetic", "kind_of_order_is_decided_in_this_method": false}, "notes_on_the_results": {"notes": ["The remaining notes are on the crystal's structure and ground state.", "The magnetic order is undecided, since the lowest states are too close to rank with confidence. DFT often gives a metal weak moments that the real one lacks, so this one's may not be real."]}, "run_times": {"this_property": ["Our DFT code, r²SCAN single point with Bader charges (4 atoms, 4,056 k-points, spin-polarised): 3.0 min on 16 vCPUs (Intel Xeon)."]}}